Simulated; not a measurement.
{"step": "CH2* → CH* + H*", "face": "Mo₅Si₃(110)", "about": "Part of a network of reactions for the thermal atomic layer deposition of Mo5Si3 on itself. The slab was cut from the crystal at rev-vdW-DF2's lattice (a = 9.661, c = 4.905 Å), and is 6.8 Å thick, with its lowest 39% of atoms held and Si outermost. In rev-vdW-DF2 it had the lowest surface energy of 18 endings of 3 low-index faces that aren't polar, each in its smallest cell, at chemical potentials midway between those of the film's equilibria with its two neighbouring solids. In rev-vdW-DF2's tests of this slab with Cl, CO and an adatom, a finer k-mesh than the energies' moved an energy of adsorption by up to 0.01 eV (0.7%), a wider cell (where the site was the same) by 0.010 eV (0.5%), and more held layers by 0.11 eV (5.8%), where the percentages are of those energies' mean size.", "method": "Plane-wave PAW DFT in our DFT code. rev-vdW-DF2 made the structures and vibrations, from starts that learned potentials proposed, and r²SCAN+rVV10, optB88-vdW and RPBE are single points on those structures. optB88-vdW is close kin to rev-vdW-DF2, so their agreement shows little, and RPBE has no dispersion, so it binds large fragments too weakly. A star marks what is adsorbed. Each fragment is alone in its cell on a clean face, where a film that grows is crowded and rough. Energies are electronic, with no zero-point energy unless they say so. The slab is Mo30Si24, with its lowest 21 atoms held, in a cell of 1.01 nm² by 22.5 Å, with a dipole correction. Its k-mesh is 2×2 shifted for structures and 3×3 for energies, which are extrapolated from a Gaussian smearing of 0.2 eV. Each energy had a search for lower electronic states. rev-vdW-DF2's also tested for a magnet, and the other methods have spin only where it found one. Wavenumbers are with the slab held still, so by the reduced mass the stretch of a bond to one of its atoms is too low, by up to about half where that atom is much the lighter. Reactants and products are each at their lowest found, and apart, from runs that aren't among those timed here. Atoms count as bonded within 1.22 times the sum of their covalent radii plus 0.1 Å, and hollows of different stacking aren't told apart.", "search": "The learned potential PET-MAD began 18 scans and 40 guesses with the bonds half made, and refined the lowest, which it also tried at 24 other places. Another learned potential climbed from 32 copies of the lowest tops. DFT tried 2 of the lowest paths, and a lower one may exist. Moves between sites and conformers are taken to be faster than the step. One calculator jumped between all these structures, which is the likely cause of any warning on its trajectory's energy.", "known_errors": ["Against 15 barriers of small molecules on Ru, Rh, Ir and NiAl, derived from measurements (three are those of functionals that match molecular beams, one of them RPBE), the mean absolute error was 0.41 eV (46% of the mean size) in rev-vdW-DF2, 0.50 (55%) in r²SCAN+rVV10, 0.35 (39%) in optB88-vdW and 0.16 (18%) in RPBE. On average rev-vdW-DF2 put the 7 from the gas 0.56 eV (77%) too low, the 5 splittings on the surface 0.29 eV (31%) too low and the 3 recombinations 0.28 eV (22%) too high. In rev-vdW-DF2, 29 differences between them of over 0.2 eV (0.87 on average) were 58% off, and 86% had the right sign. So rev-vdW-DF2 missed our pass mark (0.2 eV and 25%, with differences under 50% off and 85% right in sign). RPBE met it. Trends between faces are barely tested. No measured case had a halogen, a precursor or a large ligand, or was on Mo or a silicide.", "A random 162 steps were searched again on PET-MAD alone, about three times as hard and from another seed. In rev-vdW-DF2 its top was over 0.1 eV lower (about 14% of a typical barrier) in 24, and that much higher in 11. Only 10 of the lower ones were converged saddles that lead to the products, and those were at most 0.5 eV lower.", "As a test of the program alone, VASP made r²SCAN+rVV10 single points on the same structures for 1099 steps of smaller fragments without spin. Its barriers differed from our DFT code's by a mean 0.004 eV (0.6% of their mean size), and by at most 0.03."], "outcome": "The top is a saddle that was converged on DFT's forces, with a negative curvature along its mode. DFT relaxations from its two sides gave the structures before and after it. Those could stop at 0.05 eV/Å, so either may be a shelf and no true minimum.", "top_above_the_reactants_eV": {"rev-vdW-DF2": 0.59, "r²SCAN+rVV10": 0.61, "optB88-vdW": 0.64, "RPBE": 0.67, "range": "0.08 eV, 13% of their mean size (0.05 eV without RPBE)"}, "reaction_energy_eV": {"rev-vdW-DF2": -0.2, "r²SCAN+rVV10": -0.19, "optB88-vdW": -0.17, "RPBE": -0.02, "range": "0.18 eV, 124% of their mean size (0.03 eV without RPBE)", "signs": "too near zero to tell"}, "rates": {"about": "By transition-state theory, at kT/h over the highest in free energy of the top and the two sides, with no tunnelling, diffusion or count of equivalent paths. Where two fragments meet, a constant is per site, and is to be multiplied by both coverages. The adsorbate's atoms vibrate harmonically on a rigid slab, with imaginary modes and those under 50 cm⁻¹ raised to that, which understates the entropy of what is loosely bound.", "°C": [200, 300, 400], "forward": {"rev-vdW-DF2_zero_point_change_to_the_top_eV": -0.13, "rev-vdW-DF2_prefactor_over_the_top_at_300_°C_per_s": "5.5e+12", "log10_rate_constant_per_s": {"rev-vdW-DF2": [7.9, 8.8, 9.4], "r²SCAN+rVV10": [7.6, 8.6, 9.2], "optB88-vdW": [7.3, 8.3, 9.0], "RPBE": [7.0, 8.0, 8.8], "range": [0.9, 0.8, 0.6], "range_without_RPBE": [0.6, 0.5, 0.4]}}, "backward": {"rev-vdW-DF2_zero_point_change_to_the_top_eV": -0.01, "rev-vdW-DF2_prefactor_over_the_top_at_300_°C_per_s": "8.4e+12", "log10_rate_constant_per_s": {"rev-vdW-DF2": [4.6, 6.0, 7.1], "r²SCAN+rVV10": [4.5, 6.0, 7.0], "optB88-vdW": [4.4, 5.9, 7.0], "RPBE": [5.6, 6.9, 7.8], "range": [1.2, 1.0, 0.8], "range_without_RPBE": [0.2, 0.1, 0.1]}}}, "in_rev-vdW-DF2": {"apart": {"CH2*": "C to 2 Si", "CH*": "C to 2 Mo and 1 Si", "H*": "H to 2 Mo"}, "along_the_path": {"before": {"eV_against_the_top_on_the_structures_mesh": -0.56, "parting_C1–H2_Å": 1.1, "bonded": "C to 2 Si"}, "top": {"eV_against_the_top_on_the_structures_mesh": 0.0, "parting_C1–H2_Å": 1.6, "bonded": "C to 1 Mo and 2 Si; H to 1 Mo"}, "after": {"eV_against_the_top_on_the_structures_mesh": -0.75, "parting_C1–H2_Å": 2.69, "bonded": "C to 1 Mo and 2 Si; H to 2 Mo"}}, "at_the_top": {"bonds_to_the_slab_Å": {"C1–Si(s)": [1.88, 1.88], "C1–Mo(s)": [2.33], "H2–Mo(s)": [1.77]}, "own_bonds_Å": {"C1–H3": 1.09}, "bader_charge_e": -1.6, "bader_charges_e": {"C1": -1.56, "H2": -0.12, "H3": 0.08}, "work_function_eV": {"clean": 4.92, "with_it": 4.62}, "d_band_centre_of_the_bonded_atoms_when_clean_eV": -0.32, "largest_move_of_a_slab_atom_Å": 0.08, "wavenumbers_cm-1": "923i 323 479 576 659 810 939 1726 3064", "structure_Å": "C1 0.00 0.00 1.02; H2 1.08 1.16 0.77; H3 0.14 0.15 2.09; Mo(s) 0.83 0.89 -0.96; Si(s) 0.28 -1.56 0.01; Si(s) -1.57 0.17 0.01"}}, "run_times": ["a search for a fragment's poses with the learned potential PET-MAD (57 atoms): 116 s on 16 vCPUs (Intel Xeon).", "a search for a step's saddles with the learned potential PET-MAD (57 atoms): 600 s on 16 vCPUs (AMD EPYC).", "rev-vdW-DF2 search for a saddle and its ends in our DFT code, with the learned potential PET-MAD choosing the steps (57 atoms): 485 s on 16 vCPUs (AMD EPYC).", "rev-vdW-DF2 relaxation of a slab in our DFT code (54 atoms): 20 s on 16 vCPUs (AMD EPYC).", "rev-vdW-DF2 single point on a slab in our DFT code, with a search for lower electronic states, 3 runs (54 to 57 atoms): 14 to 592 s each on 16 vCPUs (AMD EPYC, Intel Xeon).", "r²SCAN+rVV10 single point on a slab in our DFT code, with a search for lower electronic states, 2 runs (54 to 57 atoms): 105 to 296 s each on 16 vCPUs (Intel Xeon).", "optB88-vdW single point on a slab in our DFT code, with a search for lower electronic states, 2 runs (54 to 57 atoms): 19 to 71 s each on 16 vCPUs (AMD EPYC, Intel Xeon).", "RPBE single point on a slab in our DFT code, with a search for lower electronic states, 2 runs (54 to 57 atoms): 16 to 25 s each on 16 vCPUs (AMD EPYC).", "searches for saddles and their ends with a learned potential, and not DFT (57 atoms): 11 s on one shared H100.", "rev-vdW-DF2 force constants of an adsorbate by finite differences in our DFT code (57 atoms): 281 s on 16 vCPUs (Intel Xeon)."]}